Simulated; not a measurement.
{"material": "amorphous In₈Se₇₂Te₂₀", "nominal_atomic_percent": {"In": 8.0, "Se": 72.0, "Te": 20.0}, "how_its_cells_were_made": "A learned potential (a NEP) cooled 6 melts of about 100 atoms (starting temperature 1200 K) at 0.7 K/ps, under 0.3 GPa, and another, PET-MAD, annealed them. VASP, in r²SCAN+rVV10 without spin, then relaxed each glass's atoms and volume at 0 K. The melts were cooled under a load, which was chosen to bring six trial glasses near their measured densities. So fast a quench leaves more disorder than a real glass has, and the composition may really crystallise or unmix.", "cell": "Number 1 of 6. One cell's values scatter about the glass's.", "atoms_in_the_cell": {"In": 8, "Se": 72, "Te": 20}, "structure": {"method": "A learned potential's quench, last relaxed in r²SCAN+rVV10 by our DFT code.", "cubic_cell_side_angstrom": 14.646, "positions_angstrom": {"In": [[13.25, 7.95, 2.54], [12.78, 14.08, 6.3], [11.22, 11.27, 4.06], [13.34, 10.73, 0.52], [8.7, 13.52, 5.62], [10.15, 9.08, 1.1], [11.43, 11.23, 7.61], [8.82, 14.64, 11.24]], "Se": [[4.11, 8.02, 6.32], [2.0, 1.03, 12.12], [5.0, 10.07, 2.38], [5.99, 3.78, 2.33], [10.92, 14.21, 4.42], [1.46, 8.18, 13.84], [14.35, 3.86, 12.23], [6.38, 7.81, 10.37], [11.46, 2.9, 0.62], [7.25, 12.39, 11.5], [13.92, 7.0, 10.02], [6.27, 1.24, 10.43], [5.65, 1.66, 1.36], [0.96, 10.18, 9.28], [6.39, 1.99, 5.34], [14.59, 0.9, 14.49], [2.63, 9.13, 4.91], [5.35, 14.19, 13.49], [11.89, 13.54, 8.7], [3.97, 6.2, 0.92], [10.6, 3.1, 6.04], [12.14, 5.09, 0.1], [13.92, 0.95, 2.1], [10.28, 6.82, 11.6], [2.92, 0.78, 3.97], [10.94, 8.64, 3.61], [0.74, 5.26, 10.65], [11.82, 7.86, 6.74], [12.92, 2.35, 5.78], [8.77, 1.58, 13.35], [3.58, 4.91, 8.39], [3.7, 5.15, 11.98], [7.96, 7.56, 1.78], [8.71, 9.63, 13.53], [12.39, 8.27, 14.6], [2.47, 1.68, 9.8], [2.38, 13.77, 2.46], [13.31, 2.0, 9.43], [11.72, 8.96, 8.82], [14.63, 9.0, 11.06], [6.02, 4.71, 11.93], [14.51, 4.82, 14.4], [0.17, 10.01, 2.52], [2.63, 6.97, 7.92], [9.78, 2.76, 3.84], [13.01, 14.12, 13.44], [5.71, 12.3, 7.31], [11.12, 1.99, 13.14], [6.97, 13.32, 3.66], [4.93, 1.6, 7.14], [2.11, 7.62, 1.36], [9.26, 5.61, 13.36], [9.34, 10.98, 5.99], [14.07, 8.1, 5.96], [7.3, 14.01, 7.8], [4.27, 12.7, 5.34], [9.47, 4.88, 2.96], [5.42, 11.53, 0.56], [13.28, 11.46, 5.69], [14.17, 12.04, 13.13], [13.9, 3.44, 7.65], [9.03, 6.56, 7.83], [10.99, 11.74, 1.41], [2.26, 10.38, 13.59], [10.68, 12.76, 11.97], [0.05, 13.5, 2.84], [9.69, 1.23, 9.12], [5.65, 1.72, 12.69], [4.11, 4.04, 3.84], [0.82, 0.01, 6.72], [2.34, 2.9, 2.89], [6.77, 9.74, 9.01]], "Te": [[8.79, 10.86, 10.03], [3.11, 4.19, 14.26], [7.74, 0.27, 1.82], [0.47, 0.14, 9.2], [7.63, 4.0, 6.35], [7.28, 9.58, 3.25], [8.2, 3.19, 9.95], [3.04, 13.37, 12.48], [7.53, 5.94, 4.35], [4.78, 10.17, 13.15], [4.0, 12.87, 9.71], [13.67, 5.25, 3.1], [2.7, 2.87, 6.93], [6.57, 6.16, 8.4], [0.43, 5.8, 5.44], [8.86, 12.09, 13.68], [3.51, 10.18, 9.72], [2.17, 11.47, 5.94], [6.86, 6.31, 13.86], [10.43, 5.25, 9.56]]}}, "density": {"method": "The volume that VASP's r²SCAN+rVV10 gave after the learned potential's quench.", "known_error": "It was about 4% under the measured density in 32 chalcogenide glasses and films.", "g_per_cm3": 4.84}, "thermal_conductivity": {"method": "Calculated by the harmonic theory of Allen and Feldman, in r²SCAN+rVV10 without spin, by our plane-wave PAW DFT code. That relaxed the cell's atoms again at its volume, to 0.003 eV/Å, and found its force constants by perturbation theory, at 300 eV and Γ. They were interpolated to 4×4×4 wavevectors, with the long-ranged forces of the Born charges. A mode's diffusivity sums its couplings to the others by the heat flux, and we gave that sum's delta function a Gaussian's standard deviation of 0.32 meV, which is four spacings of the lower half of the modes. The modes have Bose–Einstein statistics, and the structure is frozen at every temperature. Anharmonicity, the long free paths of sound waves, any electrons' heat and a film's interfaces are left out.", "known_error": "It usually reads low, and it failed its check on changes. For about 35 chalcogenide glasses and films at room temperature, it gave a median of about 0.75 of the measured value, and 0.6 to 1.15 for eight in ten. Most bulk selenides read about 0.7, as did Ge₂Sb₂Te₅, the best-measured film, while one laboratory's films and two Te-rich glasses mostly read high. It followed the changes among bulk Ge–Ga–Se glasses, but among like tellurides it did worse than assuming none. Other temperatures are unchecked, and many such glasses soften or crystallise below 600 K.", "cautions": ["Some of these results are doubtful; see the notes after them."], "at_300_k_w_per_m_k": 0.145, "along_x_y_and_z_at_300_k_w_per_m_k": [0.144, 0.156, 0.136], "by_temperature_w_per_m_k": {"100 K": 0.135, "150 K": 0.141, "200 K": 0.143, "250 K": 0.145, "300 K": 0.145, "400 K": 0.146, "500 K": 0.146, "600 K": 0.146}, "notes_on_the_results": {"cautions": ["In this cell, some interpolated modes away from Γ are imaginary, and are left out."]}}, "dielectric_response": {"method": "Perturbation theory in r²SCAN+rVV10 by our DFT code, on one shifted k-point, with the ions' part from the harmonic modes at Γ. One soft mode can dominate that part in a cell.", "known_error": "These weren't checked against measurements, and defect levels in a quenched cell's gap can inflate them. In 99 chalcogenide cells the electronic constant was a median 6% above that of a method in VASP, and the static one 9%.", "electronic_dielectric_constant": 9.79, "static_dielectric_constant": 16.5, "mean_born_charges_e": {"In": 3.03, "Se": -0.56, "Te": 0.79}}, "run_times": ["r²SCAN+rVV10 relaxation, perturbation theory with a field and Allen–Feldman sums in our DFT code (100 atoms): 1,381 s on 16 vCPUs (AMD EPYC)."]}